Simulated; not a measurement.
{"formula": "SrCdGeCl6", "space_group": "P4_2nm", "property": "spin–orbit splittings at the band edges", "method": {"name": "r²SCAN with spin–orbit coupling", "program": "dft", "known_error": "In our tests on 11 semiconductors with no atom heavier than tellurium, r²SCAN's split-off energies were typically 5% under the measured ones (in Carrier and Wei, arXiv:cond-mat/0403409), while its gaps are usually too narrow, and its spin splittings have had only one test against measurement (Sakano et al., arXiv:1205.3005)."}, "notes": ["The bands, and so the gap, were made self-consistent with spin–orbit coupling, with no atom moved.", "Coordinates of k are in the reciprocal axes of the conventional cell.", "The remaining notes are on the crystal's structure and ground state.", "The gap of a halide in r²SCAN+rVV10 is typically 25 to 35% too narrow, by our tests."], "structure": {"cell": {"a": 6.378, "c": 12.302}, "sites": [["Sr", "2a", 0, 0, 0], ["Cd", "2a", 0, 0, 0.3321], ["Ge", "2a", 0, 0, 0.6667], ["Cl", "4c", 0.1837, 0.1837, 0.4992], ["Cl", "4c", 0.2044, 0.2044, 0.1797], ["Cl", "4c", 0.2079, 0.2079, 0.8238]], "relaxed_in": "r²SCAN+rVV10", "starting_structure": "a calculated one from the Alexandria database"}, "values": {"r²SCAN_gap_without_the_coupling_eV": 3.5, "r²SCAN_gap_with_the_coupling_eV": 3.46, "valence_top_at": "near k = (0.33, 0.21, 0.5)", "conduction_bottom_at": "near k = (0.28, 0.28, 0.08)", "valence_spin_splitting_meV": 8, "conduction_spin_splitting_meV": 59}, "ground_state": {"method": "r²SCAN+rVV10", "program": "dft", "energy_above_hull_meV_per_atom": 78, "magnetic_order": "none"}, "notes_on_the_results": {"notes": ["Without the coupling, neither edge is a threefold level that lies clear of the other bands, so no split-off energy is given.", "Spins at the valence edge: the band's two branches lie 7.6 meV apart. The edge is a valley away from the k-points at which time reversal makes them meet, so it has no linear coefficient.", "Spins at the conduction edge: the band's two branches lie 59 meV apart. The edge is a valley away from the k-points at which time reversal makes them meet, so it has no linear coefficient."]}, "run_times": {"this_property": ["r²SCAN single point, 2 runs (18 atoms): 25 s (18 k-points) and 31 s (72 k-points) on 4 vCPUs (Intel Xeon).", "r²SCAN single point with band energies, 2 runs (18 atoms, 18 k-points): 7 s (bands at 32 k-points) and 13 s (bands at 26 k-points) on 16 vCPUs.", "r²SCAN single point with band energies (18 atoms, 18 k-points, bands at 22 k-points): 72 s on 4 vCPUs (Intel Xeon).", "r²SCAN+SOC single point with band energies (18 atoms, 18 k-points, with a search for the band edges over many further k-points): 2.2 min on 16 vCPUs (Intel Xeon).", "Together these used 49 vCPU-minutes."]}}